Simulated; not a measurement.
{"fragment": "CH3NC(CH3)NCH2", "formula": "C4H8N2", "face": "NiAl(110)", "about": "Part of a network of reactions for the thermal atomic layer deposition of NiAl on itself. The slab was cut from the crystal at rev-vdW-DF2's lattice (a = 2.881 Å), and is 6.2 Å thick, with its lowest 50% of atoms held and Al and Ni outermost. In rev-vdW-DF2 it had the lowest surface energy of 8 endings of 5 low-index faces that aren't polar, each in its smallest cell, at chemical potentials midway between those of the film's equilibria with its two neighbouring solids. In rev-vdW-DF2's tests of this slab with Cl, CO and an adatom, a finer k-mesh than the energies' moved an energy of adsorption by up to 0.02 eV (1.2%), a wider cell (where the site was the same) by 0.01 eV (1.1%), and more held layers by 0.04 eV (2.9%), where the percentages are of those energies' mean size.", "method": "Plane-wave PAW DFT. rev-vdW-DF2 made the structures and vibrations, from starts that learned potentials proposed, and r²SCAN+rVV10, optB88-vdW and RPBE are single points on those structures. optB88-vdW is close kin to rev-vdW-DF2, so their agreement shows little, and RPBE has no dispersion, so it binds large fragments too weakly. A star marks what is adsorbed. Each fragment is alone in its cell on a clean face, where a film that grows is crowded and rough. Energies are electronic, with no zero-point energy unless they say so. The slab is Al32Ni32, with its lowest 32 atoms held, in a cell of 0.94 nm² by 25 Å, with a dipole correction. Its k-mesh is 2×2 shifted for structures and 3×3 for energies, which are extrapolated from a Gaussian smearing of 0.2 eV. Each energy had a search for lower electronic states. rev-vdW-DF2's also tested for a magnet, and the other methods have spin only where it found one. Free molecules and solids were relaxed in rev-vdW-DF2 too, in cells and meshes of their own, and each method has one cutoff for them and the slab. Atoms count as bonded within 1.22 times the sum of their covalent radii plus 0.1 Å, and hollows of different stacking aren't told apart. Wavenumbers are with the slab held still, so by the reduced mass the stretch of a bond to one of its atoms is too low, by up to about half where that atom is much the lighter.", "search": "The learned potential PET-MAD relaxed 112 starts, which were made by docking it at random sites. It then tried 96 changes to the lowest. Another learned potential relaxed 144 more starts. DFT relaxed 5 of the proposed structures.", "known_errors": ["Against 9 binding energies of H, O and small molecules on Ru, Rh and Ir, derived from measurements, the mean absolute error was 0.33 eV (29% of the mean size) in rev-vdW-DF2, 0.49 (43%) in r²SCAN+rVV10, 0.33 (29%) in optB88-vdW and 0.29 (25%) in RPBE. In rev-vdW-DF2, all of them were too strong. RPBE's error is mostly that of NH₃ and two alkanes, which it binds too weakly or not at all. In rev-vdW-DF2, 7 differences between them of over 0.2 eV (0.61 on average) were 25% off, and 100% had the right sign. So rev-vdW-DF2 missed our pass mark (0.2 eV and 25%, with differences under 50% off and 85% right in sign). Trends between faces are barely tested. No measured case had a halogen, a precursor or a large ligand, or was on Mo or a compound.", "A random 75 early fragments were searched again, about three times as hard and from another seed. In rev-vdW-DF2 that found a state over 0.1 eV lower (3% of a mean formation energy) in 6 of them, by at most 0.8 eV. The larger ones among them had had about 50 to 65 starts on PET-MAD, where later ones have 112."], "adsorption_energy_eV": {"reaction": "CH3NC(CH3)NCH2(g) → CH3NC(CH3)NCH2*", "rev-vdW-DF2": -2.4, "r²SCAN+rVV10": -2.71, "optB88-vdW": -2.41, "RPBE": -0.96, "range": "1.75 eV, 83% of their mean size (0.31 eV without RPBE)", "signs": "agree"}, "formation_energy_eV": {"reaction": "4 CH4(g) + 2 NH3(g) → CH3NC(CH3)NCH2* + 7 H2(g)", "rev-vdW-DF2": 3.74, "r²SCAN+rVV10": 4.21, "optB88-vdW": 3.62, "RPBE": 5.82, "range": "2.20 eV, 51% of their mean size (0.59 eV without RPBE)", "signs": "agree"}, "desorption": {"about": "Whole, by detailed balance with an ideal gas, assuming that every collision sticks with no barrier, on 15 sites a nm². It may react sooner. The adsorbate's atoms vibrate harmonically on a rigid slab, with imaginary modes and those under 50 cm⁻¹ raised to that, which understates the entropy of what is loosely bound.", "°C": [200, 300, 400], "rev-vdW-DF2_zero_point_change_on_adsorbing_eV": 0.06, "free_energy_of_adsorption_at_10_Pa_eV": {"rev-vdW-DF2": [-0.9, -0.6, -0.3], "r²SCAN+rVV10": [-1.22, -0.92, -0.62], "optB88-vdW": [-0.92, -0.61, -0.31], "RPBE": [0.53, 0.83, 1.13]}, "log10_rate_constant_per_s": {"rev-vdW-DF2": [-5.7, -1.4, 1.6], "r²SCAN+rVV10": [-9.0, -4.1, -0.7], "optB88-vdW": [-5.8, -1.5, 1.5], "RPBE": [9.6, 11.2, 12.3], "range": [18.6, 15.3, 13.0], "range_without_RPBE": [3.3, 2.7, 2.3]}}, "in_rev-vdW-DF2": {"bonded": "C to 1 Ni; N to 1 Al and 1 Ni; N to 1 Al", "bonds_to_the_slab_Å": {"C1–Ni(s)": [2.02], "N4–Al(s)": [1.99], "N4–Ni(s)": [2.08], "N10–Al(s)": [1.99]}, "own_bonds_Å": {"C1–N4": 1.48, "N4–C5": 1.37, "C5–C6": 1.49, "C5–N10": 1.31, "N10–C11": 1.46}, "bader_charge_e": -1.16, "bader_charges_e": {"C1": 0.08, "N4": -1.33, "C5": 0.99, "C6": 0.02, "N10": -1.36, "C11": 0.32}, "work_function_eV": {"clean": 4.89, "with_it": 3.55}, "d_band_centre_of_the_bonded_atoms_when_clean_eV": -1.53, "largest_move_of_a_slab_atom_Å": 0.15, "wavenumbers_cm-1": "52 87 95 135 146 164 225 228 273 333 356 469 533 553 631 659 820 926 1000 1005 1082 1086 1124 1127 1145 1312 1352 1384 1411 1416 1423 1440 1450 1543 2871 2914 2919 2944 2980 2987 3002 3070", "poses_and_their_eV_above_it_on_the_structures_mesh": [["C to 1 Ni; N to 1 Al and 1 Ni; N to 1 Al", 0.0], ["C to 1 Al; N to 1 Al and 1 Ni; N to 1 Al", 0.17], ["C to 1 Al; N to 1 Al and 1 Ni; N to 1 Ni", 0.2], ["C to 1 Al; N to 1 Al and 1 Ni (×2); C to 1 Ni", 0.21]], "structure_Å": "C1 0.00 0.00 1.75; H2 -0.09 0.90 2.38; H3 0.64 -0.72 2.28; N4 -1.33 -0.60 1.46; C5 -2.18 -1.01 2.45; C6 -1.81 -0.77 3.87; H7 -2.46 -1.30 4.57; H8 -1.86 0.31 4.09; H9 -0.76 -1.07 4.04; N10 -3.31 -1.57 2.07; C11 -4.34 -1.93 3.04; H12 -4.58 -1.08 3.71; H13 -4.04 -2.80 3.64; H14 -5.25 -2.19 2.49; Ni(s) 0.69 0.49 -0.09; Al(s) -1.96 0.56 -0.03; Ni(s) -1.05 -1.89 -0.16; Al(s) -3.63 -1.87 0.13"}, "run_times": ["a search for a fragment's poses with the learned potential PET-MAD (78 atoms): 476 s on 16 vCPUs (Intel Xeon).", "relaxations with a learned potential, and not DFT (78 atoms): 12 s on one shared H100.", "rev-vdW-DF2 relaxation of a slab, 6 runs (64 to 78 atoms): 23 to 218 s each on 16 vCPUs (AMD EPYC).", "rev-vdW-DF2 single point on a slab, with a search for lower electronic states, 3 runs (64 to 78 atoms): 12 to 200 s each on 16 vCPUs (AMD EPYC).", "r²SCAN+rVV10 single point on a slab, with a search for lower electronic states, 2 runs (64 to 78 atoms): 68 to 144 s each on 16 vCPUs (AMD EPYC).", "optB88-vdW single point on a slab, with a search for lower electronic states, 2 runs (64 to 78 atoms): 25 to 57 s each on 16 vCPUs (AMD EPYC).", "RPBE single point on a slab, with a search for lower electronic states, 2 runs (64 to 78 atoms): 17 to 39 s each on 16 vCPUs (AMD EPYC).", "rev-vdW-DF2 force constants of an adsorbate by finite differences in the DFT code, 3 runs (78 atoms): 333 to 461 s each on 16 vCPUs (AMD EPYC)."]}